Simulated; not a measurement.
{"formula": "Ta2Ni2Ru", "space_group": "P4/mbm", "property": "Bader charges", "method": {"name": "r²SCAN, with Bader's analysis of the density", "program": "our DFT code", "known_error": "In our tests on over 100 crystals, our DFT code's and VASP's mean charges of an element differed by 0.01 e in the median, and by about 0.3 e at most, in perchlorates, where our DFT code's match a calculation with all the electrons."}, "notes": ["A Bader charge is not an oxidation state: in a salt it's usually smaller, and in an alloy it also counts how the atoms share the space.", "Our own script averages the atoms' charges, and gives any maximum of the density on a bond between two like atoms of a non-metal or metalloid to those atoms.", "Electrons between the atoms, as in an electride, count as an atom's unless the density has a maximum there.", "The values leave out spin–orbit coupling."], "structure": {"cell": {"a": 6.716, "c": 3.101}, "sites": [["Ta", "4g", 0.1807, 0.6807, 0], ["Ni", "4h", 0.3779, 0.8779, 0.5], ["Ru", "2b", 0, 0, 0.5]], "relaxed_in": "r²SCAN", "starting_structure": "a calculated one from the Alexandria database"}, "values": {"mean_charges_e": {"Ta": 1.39, "Ni": -0.99, "Ru": -0.8}, "mean_basin_volumes_Å3": {"Ta": 13.0, "Ni": 13.0, "Ru": 18.0}}, "ground_state": {"method": "r²SCAN", "program": "our DFT code", "energy_above_hull_meV_per_atom": 83, "magnetic_order": "none"}, "run_times": {"this_property": ["Our DFT code, r²SCAN single point with Bader charges (10 atoms, 648 k-points): 58 s on 4 vCPUs (Intel Xeon)."]}}